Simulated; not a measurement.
{"property": "adsorption energy", "adsorbate": "WCp2H2", "adsorbate_name": "bis(cyclopentadienyl)dihydridotungsten", "adsorbate_formula": "C10H12W", "surface": "bare Cu(111)", "series": ["Adsorption of compounds of W on bare Cu(111), changing the ligands", "Adsorption of WCp2H2 on the metals, nitrides and oxides that meet in selective deposition, changing the surface"], "definition": "The energy of the slab with one adsorbate, less those of the relaxed clean slab and the free adsorbate, so that a negative one means binding. It has no zero-point, thermal or spin–orbit term.", "method": "Plane-wave PAW DFT, with a dipole correction and Gaussian smearing of 0.2 eV, extrapolated to none. r²SCAN+rVV10 relaxed the slabs at a cutoff of 570 eV with a shifted 2×2 mesh, and their energies are single points with a shifted 4×4 mesh. rev-vdW-DF2 and vdW-DF2 each relaxed the lowest structure and its references again, with no search of its own (so a looser form may be lower in it) and with the slab scaled to its own lattice, at 510 eV (570 for vdW-DF2). The free adsorbate is in a box, at Γ with 0.01 eV of smearing, relaxed from a conformer that the learned potential OrbMol chose. The DFT code's cutoffs are the middle of a smooth edge, and its single points have its search for lower electronic states. The slab's runs have no spin, and that with the adsorbate was tested for a magnetic state.", "slab": "The slab was cut from the bulk crystal, with 4 atomic layers. The lowest 2 are held at the bulk's places. Its cell has 64 Cu, and one adsorbate on one side, which is 1.14 per nm².", "search": "The learned potential PET-MAD with D3 and another learned potential proposed poses from 240 starts and 48 further moves. DFT took a few steps in 14 trials, and went on to relax 5. The search was for the whole molecule, and didn't look for its reactions, whose products may lie much lower. A further search with PET-MAD, from 80 more starts, let the molecule's ligands slip on its metal, and DFT's trials include its best whole poses. Starts were put in contact, so a barrier may lie between the gas and a structure here.", "known_errors": "Against 16 measured energies of NH₃ and small organic molecules on Cu, Ag, Au and Pt, r²SCAN+rVV10 failed our check. It missed them by 0.22 eV on average (31% of their mean), always binding too strongly, and changes between like cases by 0.22 eV (42%). The other methods' errors in the energies were 11% in rev-vdW-DF2, 34% in vdW-DF2 and 55% in RPBE (4 cases). None of those adsorbates had W. Against the RPA on its own structures, on Cu, Ru, Mo and TiN, r²SCAN+rVV10 bound molecules more strongly by 0.42 eV on average (44%, in 38 cases), and atoms and radicals by 0.45 eV (12%, in 17). rev-vdW-DF2 did so by 21% and 13%. In 70 random cases, two searches that were at least as thorough as this one differed by over 0.05 eV in five (by up to 1.2 eV, or about 50%), and in a sixth only one of them found a minimum with the molecule whole. So a lower structure is missed in a few per cent or more. In 25 cases, 1.3 to 2 times the area moved the energy by 0.02 eV on average (1%), and 0.19 at most. On ten metallic faces two more held layers moved CO's and O's energies by 0.06 eV on average (2%), and by 0.13 at most.", "adsorption_energy_eV": {"r²SCAN+rVV10": -1.37, "rev-vdW-DF2": -1.08, "vdW-DF2": -0.75}, "agreement": "The 3 functionals agree on the sign. They span 0.62 eV, or 45% of r²SCAN+rVV10's value.", "log10_of_the_desorption_rate_per_s": {"about": "Only an estimate, which takes the binding energy for the barrier. Its prefactor of 1e16 per second is assumed, and could be off by two or three powers of ten. Each 0.1 eV of error in the energy is about another, and r²SCAN+rVV10 mostly binds too strongly, so the true rate is probably higher, and may lie outside the range. A reaction may come first.", "150 °C": {"r²SCAN+rVV10": 0, "range_over_the_functionals": [0, 7]}, "300 °C": {"r²SCAN+rVV10": 4, "range_over_the_functionals": [4, 9]}}, "in_r²SCAN+rVV10": {"geometry": {"about": "A bond here is a distance within 0.4 Å of the sum of two covalent radii, or 0.3 Å with H.", "binding": "2 of its H are each bonded to 1 Cu of the surface; its W is bonded to 1 Cu of the surface.", "bonds_to_the_surface": {"adsorbate H (which had bonds to 1 W) to surface Cu": {"ang": [1.81, 1.82], "bond_index_ICOBI": [0.11, 0.11]}, "adsorbate W (which had bonds to 10 C and 2 H) to surface Cu": {"ang": [3.33], "bond_index_ICOBI": [null]}}, "height_of_its_lowest_C_over_the_outermost_Cu_ang": 3.01, "its_most_changed_bonds_free_and_adsorbed_ang": {"W–H": [[1.693, 1.772], [1.693, 1.772]], "W–C": [[2.221, 2.24], [2.343, 2.362], [2.22, 2.239], [2.343, 2.361]]}, "largest_move_in_the_slab_but_for_H_ang": {"Cu": 0.19}, "shortest_distance_to_its_periodic_images_ang": 4.28}, "parts_of_the_energy_eV": {"straining_the_slab": 0.16, "straining_the_adsorbate": 0.27, "between_its_periodic_images_without_the_slab": -0.02, "joining_the_two_in_those_shapes": -1.78}, "rVV10's_term_within_the_whole_eV": -0.73, "bader_charges_e": {"net_on_the_adsorbate's_atoms": 0.09, "at_its_closest_bonds_before_and_after": {"adsorbate H (which had bonds to 1 W)": [-0.31, -0.34], "adsorbate W (which had bonds to 10 C and 2 H)": [1.54, 1.56], "surface Cu": [-0.03, 0.08]}}, "dipole_of_the_free_adsorbate_debye": 1.34, "work_function_clean_and_covered_eV": [4.93, 2.73], "d_band_centre_of_the_clean_site_from_the_fermi_level_eV": {"Cu": -2.6}, "other_relaxed_structures": [{"binding": "2 of its H are each bonded to 1 Cu of the surface; its W is bonded to 2 Cu of the surface.", "closest_bonds": ["adsorbate H (which had bonds to 1 W) to surface Cu, 1.81 Å", "adsorbate H (which had bonds to 1 W) to surface Cu, 1.81 Å"], "energy_from_the_same_zero_eV": -1.37}], "structure": {"about": "In Å, from the slab's nearest atom, with z along the outward normal.", "cell_ang": [[10.07, 0.0, 0.0], [-5.035, 8.721, 0.0], [0.0, 0.0, 27.0]], "adsorbate": ["W -0.61 1.08 3.09", "C 0.18 2.97 4.08", "C 0.56 1.82 4.85", "C 1.45 1.01 4.06", "C 1.65 1.71 2.83", "C 0.88 2.89 2.85", "H -0.45 3.78 4.40", "H 0.29 1.63 5.87", "H 1.95 0.10 4.35", "H 2.26 1.37 2.01", "H 0.81 3.61 2.04", "C -2.12 -0.72 2.83", "C -1.40 -0.83 4.05", "C -1.76 0.30 4.85", "C -2.66 1.13 4.09", "C -2.88 0.46 2.86", "H -2.06 -1.42 2.01", "H -0.77 -1.66 4.34", "H -1.47 0.47 5.87", "H -3.14 2.04 4.41", "H -3.50 0.83 2.04", "H -1.28 2.11 1.82", "H 0.05 0.05 1.81"], "nearest_atoms_of_the_slab": ["Cu 0.00 0.00 0.00", "Cu -1.26 2.18 0.00", "Cu -1.26 -2.20 -0.22", "Cu -0.01 4.38 -0.21", "Cu 1.27 2.19 -0.25", "Cu -2.55 -0.01 -0.25", "Cu 2.53 -0.01 -0.21", "Cu -3.80 2.18 -0.21", "Cu 3.78 2.18 -0.20", "Cu -5.05 0.00 -0.20", "Cu -3.79 -2.19 -0.20", "Cu 2.52 4.36 -0.20", "Cu 1.26 -2.19 -0.17", "Cu -2.52 4.37 -0.17"]}}, "as_the_other_functionals_relaxed_it": {"rev-vdW-DF2": {"lattice_longer_by_percent": 1.3, "binding": "2 of its H are each bonded to 1 Cu of the surface.", "bond_from_its_H_to_Cu_ang": 1.85}, "vdW-DF2": {"lattice_longer_by_percent": 5.4, "binding": "Its H is near enough to the surface's Cu for a long or partial bond.", "distance_from_its_H_to_Cu_ang": 2.04}}, "orbital_levels_from_the_vacuum_eV": {"about": "An empty level within 1.2 eV of the vacuum is left out.", "r²SCAN+rVV10": {"free_adsorbate": {"highest_filled": -3.97}}}, "runs_below": "They are those on the slab with its adsorbate, and any that ran out of memory. The references' had like inputs, and are left out with their warnings. The first steps were stopped after six on purpose, which the DFT code can call a failure.", "run_times": ["relaxations with a learned potential, and not DFT (87 atoms): 26 s on one shared H100.", "search for poses with the learned potential PET-MAD-S 1.6.0 and D3, 2 runs (87 atoms): 1,723 to 2,045 s each on 16 vCPUs (AMD EPYC).", "r²SCAN+rVV10 first steps from several poses in the DFT code, 4 runs (87 atoms): 615 to 1,557 s each on 8 vCPUs (AMD EPYC, Intel Xeon).", "r²SCAN+rVV10 relaxation, 6 runs (87 atoms): 523 to 993 s each on 8 vCPUs (AMD EPYC, Intel Xeon).", "r²SCAN+rVV10 single point, 2 runs (87 atoms): 929 to 1,063 s each on 32 vCPUs (AMD EPYC).", "r²SCAN+rVV10 single point (87 atoms): 432 s on 16 vCPUs (AMD EPYC).", "rev-vdW-DF2 relaxation (87 atoms): 418 s on 8 vCPUs (AMD EPYC).", "rev-vdW-DF2 single point (87 atoms): 80 s on 16 vCPUs (AMD EPYC).", "vdW-DF2 relaxation (87 atoms): 664 s on 8 vCPUs (AMD EPYC).", "vdW-DF2 single point (87 atoms): 300 s on 16 vCPUs (Intel Xeon)."]}